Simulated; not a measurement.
{"formula": "RbH2PO2", "space_group": "Pnma", "property": "lattice thermal conductivity", "of": {"temperature_K": 300}, "method": {"name": "the phonons' Boltzmann equation with three-phonon, four-phonon and isotope scattering, and wave-like tunnelling between branches, on forces from r²SCAN", "program": "The DFT code, phono3py 4.13 and FourPhonon 1.3, with our own scripts for the force constants", "known_error": "In our tests near 300 K, some in PBEsol, crystals that were too anharmonic for this method or had imaginary modes came out at 0.3 to 4 times the measured value."}, "notes": ["Wavevectors q are in the reciprocal axes of the conventional cell.", "The remaining notes are on the crystal's structure and ground state.", "The gap in r²SCAN is typically 20 to 30% too narrow, by our tests."], "caution": "Some of these results are doubtful; see the notes after them.", "values": {"conductivity_W_per_m_K": null}, "structure": {"cell": {"a": 7.887, "b": 6.444, "c": 7.528}, "sites": [["Rb", "4c", 0.1293, 0.25, 0.1394], ["H", "4c", -0.0177, 0.25, 0.5547], ["H", "4c", 0.2613, 0.25, 0.5509], ["P", "4c", 0.1232, 0.25, 0.6725], ["O", "8d", 0.1251, 0.0492, 0.7746]], "relaxed_in": "r²SCAN", "starting_structure": "a measured one from the Crystallography Open Database"}, "ground_state": {"method": "r²SCAN", "program": "dft", "energy_above_hull_meV_per_atom": 37, "magnetic_order": "none"}, "notes_on_the_results": {"notes": ["The conductivity isn't settled, since the calculation gives its phonons a mean width of 76.2% of their frequencies, counting none as over 100%, which is too wide for the method, whose limit is 8%. That width may be the method's error, since the crystal has stiff bonds, with phonons up to 2352 cm⁻¹, and where such bonds swing, as in a molecular ion, this method can overstate four-phonon scattering. Without four-phonon scattering, whose calculated rates are unsure once they are so high, the mean width would be 4.6%. The fitted force constants give no imaginary phonon.", "The solution itself came to 2.03 W/(m K), as a mean over directions. That and the figures below may be far off, and count as no values. In our tests, crystals that were too anharmonic mostly came out at 0.4 to 0.9 times their measured conductivities, but CuI at 4 times. The force constants were fitted to the forces in 58 randomly displaced supercells, with Born charges found by perturbation theory with r²SCAN.", "By direction, the solution came to 2.62 W/(m K) along a, 1.54 along b and 1.94 along c.", "The heat capacity is 1.53 MJ/(m³ K). In displacements as large as classical thermal motion's, the cubic forces are 17% of the harmonic ones. The strongest bonds set that figure, which says little of a loosely held atom. Over all the modes, most of which carry little heat, the phonons' widths are on average 76.2% of their frequencies, and would be 4.6% without four-phonon scattering. Four-phonon collisions make 75% of the scattering of those that carry the heat.", "Half of the heat is carried by phonons below 26 cm⁻¹, and nine tenths below 63, in a spectrum that reaches 2352 and whose widest gap runs from 1254 to 2309. Half is carried by free paths of over 2.3 nm, in modes that hold 0.56% of the heat capacity. Half is carried by phonons that are faster than 1.5 km/s, and half by those that live longer than 1.4 ps. These medians follow whichever modes still carry the heat, so more scattering can raise them.", "By frequency, in steps of 20 cm⁻¹ from zero, the shares of the heat are 33, 43, 13, 4, 1, 0, 1 and 0%, with 5% above 160. By branch, counted from the lowest at each wavevector, the first 6 carry 23, 27, 27, 3, 3 and 2%, and the other 66 together 14%.", "These are the 8 modes with the largest shares of the heat on this mesh of 245 wavevectors, each with its number of equivalent wavevectors, its frequency, speed and lifetime, and their joint share: branch 3 at q = (1/5, 0, 0), ×2, 23 cm⁻¹, 2.5 km/s, 4.2 ps, 7.0%; branch 2 at q = (0, 0, 1/7), ×2, 10 cm⁻¹, 1.6 km/s, 14 ps, 6.0%; branch 1 at q = (1/5, 0, 0), ×2, 11 cm⁻¹, 1.3 km/s, 13 ps, 5.7%; branch 3 at q = (0, 0, 1/7), ×2, 18 cm⁻¹, 2.7 km/s, 4.4 ps, 5.6%; branch 3 at q = (1/5, 0, 1/7), ×4, 27 cm⁻¹, 2.4 km/s, 1.9 ps, 4.4%; branch 2 at q = (0, 1/7, 1/7), ×4, 18 cm⁻¹, 1.9 km/s, 2.2 ps, 2.8%; branch 2 at q = (1/5, 1/7, 1/7), ×8, 21 cm⁻¹, 1.6 km/s, 1.4 ps, 2.7%; branch 3 at q = (0, 1/7, 0), ×2, 28 cm⁻¹, 3.1 km/s, 1.2 ps, 2.5%. The modes nearest Γ also stand for the longer waves that the mesh misses, so their shares, and those of the lowest frequencies, depend on the mesh. The four-phonon rates are sampled at random, so the lifetime and share of a mode that is scattered mostly that way can be far off.", "It would be 33% higher without four-phonon scattering, the same with one isotope of each element, and the same by relaxation times. Tunnelling between modes gives 96% of it, or 2.0 W/(m K), which is left out of the shares of the heat above. In grains of 100 nm, whose walls scatter every phonon, it is 2.03 W/(m K), or 100% as much. That includes 2.0 W/(m K) of tunnelling, which was calculated again with the walls' scattering added to the modes' widths. Of the heat in those grains, tunnelling aside, half is carried below 27 cm⁻¹ and nine tenths below 64, and the lowest three branches carry 76%. With tunnelling, the conductivity within such a grain is 2.61 W/(m K) along a, 1.53 along b and 1.94 along c. Tunnelling isn't calculated again for the mean values without four-phonon scattering and with one isotope of each element, but is held at 2.0 W/(m K).", "By the fitted force constants, the lowest optical mode at Γ is 38 cm⁻¹, with 43% of its kinetic energy on Rb, 30% on P and 24% on O; and the lowest mode of the waves that double the cell, at q = (1/2, 0, 0), is 27 cm⁻¹, moving the atoms mostly along c, with 59% of its kinetic energy on Rb, 20% on O and 19% on P. Under 40 cm⁻¹ the fit can be off by tens of cm⁻¹, and can hide a weak instability. A mode can be low because its atoms are heavy, so these shares needn't show which atom is held most loosely.", "At 300 K its phonons are strongly damped. Heat then also shifts their frequencies, which is left out, and can change the value by a third or more. The widths and the four-phonon share may be too high, and the conductivity too low, since the crystal has stiff bonds, with phonons up to 2352 cm⁻¹, and where such bonds swing, as in a molecular ion, this method can overstate four-phonon scattering. Hydrogen's zero-point motion is large, and its effect on the force constants is left out. In our test, r²SCAN gave LiH 1.5 times its measured conductivity, and NaH 3 times a pressed pellet's.", "A separate calculation of its harmonic spectrum, by frozen waves, found no imaginary mode at its own wavevectors."]}, "run_times": {"this_property": ["Drawing of randomly displaced supercells: 2 s on 4 vCPUs (Intel Xeon).", "r²SCAN single point, 62 runs: from 5 s (96 atoms, 2 k-points) to 25 s (120 atoms, 2×2×2 k-mesh) on 16 vCPUs, summing to 11 min.", "r²SCAN DFPT permittivity and Born charges with their ground state (24 atoms, 36 k-points, further k-points of its own for the field's response): 16 s on 16 vCPUs (AMD EPYC).", "phono3py and FourPhonon, phonon Boltzmann transport with three-phonon scattering and randomly sampled four-phonon processes, after a fit of force constants to given forces (24 atoms, 245 three-phonon q-points): 3.7 min on 16 vCPUs (AMD EPYC).", "Together these used 4.1 vCPU-hours."]}}